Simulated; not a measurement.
{"material": "amorphous Si₃₁Ge₁₂Te₅₇", "family": "selector and phase-change alloys", "design": {"base": "Te", "second": "Ge", "second_percent": 12, "third": "Si", "third_percent": 31, "fourth": null, "fourth_percent": 0}, "nominal_atomic_percent": {"Ge": 12.0, "Si": 31.0, "Te": 57.0}, "method": "A learned potential (a NEP) cooled 6 melts of about 100 atoms (starting temperature 1200 K) at 0.7 K/ps, under 0.3 GPa, and another, PET-MAD, annealed them. r²SCAN+rVV10 then relaxed each glass's atoms and volume at 0 K. The melts were cooled under a load, which was chosen to bring six trial glasses near their measured densities. So fast a quench leaves more disorder than a real glass has, and the composition may really crystallise or unmix. The cells were relaxed in r²SCAN+rVV10 at one k-point, without spin, first by VASP and then more tightly by our DFT code, which moved a cell's atoms by up to 0.12 Å. The density, the neighbours, the spectrum and HSE06's levels are our DFT code's, of the cells as it left them. The moduli, the formation energy and any dielectric constant are VASP's, of the cells as VASP had left them. A cell counts as relaxed if no force is over 0.15 eV/Å. A learned potential proposes how the ions follow a strain or a field, and directions in which it slides are pinned. That can leave one cell's modulus a fifth too high. The moduli are Voigt's averages, an upper bound. Neighbours are counted within 0.4 Å of the sum of their covalent radii but not across four-membered rings, and their means are over the atoms. The mean bond length averages each kind of bond's median. The formation energy is from the elements' crystals and molecules, whose runs had their own cutoff and k-meshes, with no correction. The electrons' responses are plain r²SCAN's. The spectrum is our DFT code's, of independent electrons on a 2×2×2 mesh, with the empty bands raised by HSE06's shift. Tauc's line is fitted where α is 100,000 to 400,000 per cm. The index is at 1550 nm, from that spectrum alone. The index leaves out the defects' absorption, below the Tauc gap or under 0.25 eV in r²SCAN. From that cut up to the foot of the range of Tauc's fit, or to 0.2 eV above the cut if that is higher, ε₂ is capped by a curve of Tauc's form, (1 − cut/E)², which is scaled to meet the spectrum there, so that ε₂ falls to zero with no step. That shape is a choice. The index's standard error holds the cut and the cap still. A nearly gapless cell's index can be a fifth from the others'. In plain r²SCAN the mean gap of the cells is 0.55 eV at Γ, but 0.39 eV on the spectrum's mesh, so a gap at Γ can overstate a cell's band gap.", "check_against_measurements": {"summary": "Against measurements on chalcogenide films and glasses, this method's mean error, and its root-mean-square error in a change, were: density 3% low and 4% (32 cases, and 1 with no value); Young's modulus 14% low and 20% (32 cases); index 7% high and 11% (18 cases); dielectric constant κ 4% high and 24% (8 cases, and 2 with no value); Tauc gap 22% low and 29% (27 cases). Over amorphous materials of all sorts, they were 1% high and 2% for 50 bond lengths, and 1% high and 13% for 53 coordination numbers. Between like materials the Tauc gap did no better than predicting no change. There were too few cases to judge dielectric constant κ. No formation energy or thermal conductivity was compared. The check didn't have the cap on the spectrum, or our DFT code's relaxation, spectra and levels, so the errors with those are untested.", "properties": {"density": {"bar": "met", "least_change_taken_as_resolved": "10%"}, "Young's modulus": {"bar": "missed, with an error in a change of 20%, against a bar of 13% and 44% for predicting no change", "least_change_taken_as_resolved": "22%"}, "refractive index": {"bar": "missed, with an error in a change of 11%, against a bar of 3.5% and 22% for predicting no change", "least_change_taken_as_resolved": "13%"}, "mean bond length": {"bar": "missed, with an error in a change of 2.7% among films, against a bar of 2% and 22% for predicting no change", "least_change_taken_as_resolved": "4%"}, "mean coordination number": {"bar": "missed, with an error in a change of 13% (15% among films), against a bar of 10% and 69% for predicting no change", "least_change_taken_as_resolved": "17%"}}, "failed": {"Tauc gap, between like materials": "an error in a change of 29%, against a bar of 9% and 24% for predicting no change"}}, "density_g_per_cm3": {"mean": 4.462, "standard_error": 0.019, "cells": 6}, "youngs_modulus_gpa": null, "refractive_index": {"mean": 3.15, "standard_error": 0.024, "cells": 6}, "static_dielectric_constant": {"mean": 12.62, "standard_error": 0.099, "cells": 3}, "tauc_gap_ev": {"mean": 1.058, "standard_error": 0.046, "cells": 6}, "mean_coordination": {"mean": 2.843, "standard_error": 0.012, "cells": 6}, "mean_bond_length_angstrom": {"mean": 2.543, "standard_error": 0.006, "cells": 6}, "formation_energy_ev_per_atom": {"mean": 0.038, "standard_error": 0.004, "cells": 6}, "reuss_lower_bound_on_youngs_modulus_gpa": null, "neighbours": {"Ge": {"Ge": {"number": 0.333, "median_distance_angstrom": 2.508}, "Si": {"number": 0.403, "median_distance_angstrom": 2.435}, "Te": {"number": 2.694, "median_distance_angstrom": 2.679}}, "Si": {"Ge": {"number": 0.156, "median_distance_angstrom": 2.435}, "Si": {"number": 1.151, "median_distance_angstrom": 2.358}, "Te": {"number": 2.688, "median_distance_angstrom": 2.532}}, "Te": {"Ge": {"number": 0.567, "median_distance_angstrom": 2.679}, "Si": {"number": 1.462, "median_distance_angstrom": 2.532}, "Te": {"number": 0.064, "median_distance_angstrom": 2.812}}}, "spectrum": {"note": "Near and below the gap it includes the defect states that so fast a quench leaves. There one cell's transition can dominate, and so coarse a mesh can exaggerate it. Points that those lowest transitions dominate are left out.", "photon_energy_ev": [0.1, 1.1, 1.6, 2.1, 2.6, 3.1, 3.6, 4.1], "epsilon_2": [0.0, 1.157, 2.907, 5.385, 7.704, 9.198, 10.392, 11.154]}, "each_cells_hse06_gap_between_levels_at_gamma_ev": [0.434, 0.899, 0.909, 1.148, 0.642, 0.846], "hse06_shift_of_the_spectrum_ev": 0.352, "each_cells_refractive_index": [3.052, 3.186, 3.164, 3.18, 3.104, 3.207], "notes_on_the_results": {"why_null": "Values of youngs_modulus_gpa and reuss_lower_bound_on_youngs_modulus_gpa that aren't known to be sound are left out.", "remarks": ["Cell 1 gave no response to a field. As VASP had left it, its gap in r²SCAN is under 0.25 eV, which is too narrow for a finite field.", "HSE06's highest filled and lowest empty levels at Γ may be a defect's.", "HSE06's shift is how much further apart it puts the six levels on each side of the gap, on average, than r²SCAN does.", "Tauc's line is fitted to the cells' mean r²SCAN spectrum of independent electrons, raised by HSE06's shift, where α is 100,000 to 400,000 cm⁻¹.", "The cells that have a spectrum have a mean density of 4.462 g/cm³.", "The index depends on the place and the shape of its cut. With a linear ramp from 0.2 eV below the cut to 0.2 eV above it, in place of the cap, it would be 3.212."]}, "run_times": ["melt and quench on a learned NEP in LAMMPS, and an anneal on PET-MAD-S 1.6, 6 runs (100 atoms): 828 to 1,246 s each on 4 vCPUs (AMD EPYC).", "r²SCAN+rVV10 relaxation in our DFT code, 6 runs (100 atoms): 53 to 80 s each on 8 vCPUs (AMD EPYC).", "r²SCAN optical spectrum and HSE06 levels in our DFT code, 6 runs (100 atoms): 97 to 251 s each on 16 vCPUs (AMD EPYC, Intel Xeon)."]}